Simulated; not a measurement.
{"step": "H2O* + O* → 2 OH*", "face": "CoSi₂(111)", "about": "Part of a network of reactions for the thermal atomic layer deposition of CoSi2 on itself. The slab was cut from the crystal at rev-vdW-DF2's lattice (a = 5.349 Å), and is 10.7 Å thick, with its lowest 50% of atoms held and Si outermost. In rev-vdW-DF2 it had the lowest surface energy of 18 endings of 9 low-index faces that aren't polar, each in its smallest cell, at chemical potentials midway between those of the film's equilibria with its two neighbouring solids. In rev-vdW-DF2's tests of this slab with Cl, CO and an adatom, a finer k-mesh than the energies' moved an energy of adsorption by up to 0.02 eV (1.6%), a wider cell (where the site was the same) by 0.01 eV (1.2%), and more held layers by 0.09 eV (7.5%), where the percentages are of those energies' mean size.", "method": "Plane-wave PAW DFT in our DFT code. rev-vdW-DF2 made the structures and vibrations, from starts that learned potentials proposed, and r²SCAN+rVV10, optB88-vdW and RPBE are single points on those structures. optB88-vdW is close kin to rev-vdW-DF2, so their agreement shows little, and RPBE has no dispersion, so it binds large fragments too weakly. A star marks what is adsorbed. Each fragment is alone in its cell on a clean face, where a film that grows is crowded and rough. Energies are electronic, with no zero-point energy unless they say so. The slab is Co36Si72, with its lowest 54 atoms held, in a cell of 1.12 nm² by 27.5 Å, with a dipole correction. Its k-mesh is 2×2 shifted for structures and 3×3 shifted for energies, which are extrapolated from a Gaussian smearing of 0.2 eV. Each energy had a search for lower electronic states. rev-vdW-DF2's also tested for a magnet, and the other methods have spin only where it found one. Wavenumbers are with the slab held still, so by the reduced mass the stretch of a bond to one of its atoms is too low, by up to about half where that atom is much the lighter. Reactants and products are each at their lowest found, and apart, from runs that aren't among those timed here. Atoms count as bonded within 1.22 times the sum of their covalent radii plus 0.1 Å, and hollows of different stacking aren't told apart.", "search": "The learned potential PET-MAD began 36 scans and 80 guesses with the bonds half made, and refined the lowest, which it also tried at 24 other places. Another learned potential climbed from 32 copies of the lowest tops. DFT tried 2 of the lowest paths, and a lower one may exist. Moves between sites and conformers are taken to be faster than the step. One calculator jumped between all these structures, which is the likely cause of any warning on its trajectory's energy.", "known_errors": ["Against 15 barriers of small molecules on Ru, Rh, Ir and NiAl, derived from measurements (three are those of functionals that match molecular beams, one of them RPBE), the mean absolute error was 0.41 eV (46% of the mean size) in rev-vdW-DF2, 0.50 (55%) in r²SCAN+rVV10, 0.35 (39%) in optB88-vdW and 0.16 (18%) in RPBE. On average rev-vdW-DF2 put the 7 from the gas 0.56 eV (77%) too low, the 5 splittings on the surface 0.29 eV (31%) too low and the 3 recombinations 0.28 eV (22%) too high. In rev-vdW-DF2, 29 differences between them of over 0.2 eV (0.87 on average) were 58% off, and 86% had the right sign. So rev-vdW-DF2 missed our pass mark (0.2 eV and 25%, with differences under 50% off and 85% right in sign). RPBE met it. Trends between faces are barely tested. No measured case had a halogen, a precursor or a large ligand, or was on Mo or a silicide.", "A random 162 steps were searched again on PET-MAD alone, about three times as hard and from another seed. In rev-vdW-DF2 its top was over 0.1 eV lower (about 14% of a typical barrier) in 24, and that much higher in 11. Only 10 of the lower ones were converged saddles that lead to the products, and those were at most 0.5 eV lower.", "As a test of the program alone, VASP made r²SCAN+rVV10 single points on the same structures for 1099 steps of smaller fragments without spin. Its barriers differed from our DFT code's by a mean 0.004 eV (0.6% of their mean size), and by at most 0.03."], "outcome": "On the lowest proposed path DFT found no saddle, and its start relaxed straight to the products. The top is no stationary point: DFT relaxed it with its reacting coordinates held where PET-MAD's path was highest, and with springs on any other bond within the adsorbate that was about to part.", "top_above_the_reactants_eV": {"rev-vdW-DF2": -0.2, "r²SCAN+rVV10": -0.25, "optB88-vdW": -0.22, "RPBE": -0.18, "range": "0.07 eV, 33% of their mean size (0.05 eV without RPBE)"}, "reaction_energy_eV": {"rev-vdW-DF2": -0.93, "r²SCAN+rVV10": -1.07, "optB88-vdW": -0.96, "RPBE": -0.93, "range": "0.14 eV, 14% of their mean size (0.14 eV without RPBE)", "signs": "agree"}, "rates": {"about": "By transition-state theory, at kT/h over the highest in free energy of the top and the two sides, with no tunnelling, diffusion or count of equivalent paths. Where two fragments meet, a constant is per site, and is to be multiplied by both coverages. The adsorbate's atoms vibrate harmonically on a rigid slab, with imaginary modes and those under 50 cm⁻¹ raised to that, which understates the entropy of what is loosely bound.", "°C": [200, 300, 400], "forward": "In every method its free energy only falls, so it's at the theory's ceiling of kT/h, about 1e13 per s.", "backward": {"rev-vdW-DF2_zero_point_change_to_the_top_eV": 0.04, "rev-vdW-DF2_prefactor_over_the_top_at_300_°C_per_s": "1.9e+12", "log10_rate_constant_per_s": {"rev-vdW-DF2": [2.2, 4.0, 5.3], "r²SCAN+rVV10": [0.7, 2.8, 4.3], "optB88-vdW": [1.9, 3.8, 5.1], "RPBE": [2.2, 4.0, 5.3], "range": [1.5, 1.2, 1.0], "range_without_RPBE": [1.5, 1.2, 1.0]}}}, "in_rev-vdW-DF2": {"apart": {"H2O*": "O to 1 Si", "O*": "O to 1 Co and 1 Si", "OH*": "O to 1 Si"}, "along_the_path": {"top": {"eV_against_the_top_on_the_structures_mesh": 0.0, "parting_O1–H3_Å": 0.96, "forming_H3–O4_Å": 2.58, "bonded": "O to 1 Si; O to 1 Co and 1 Si"}, "after": {"eV_against_the_top_on_the_structures_mesh": -0.98, "parting_O1–H3_Å": 1.94, "forming_H3–O4_Å": 0.99, "bonded": "O to 1 Si; O to 1 Co and 1 Si"}}, "at_the_top": {"bonds_to_the_slab_Å": {"O1–Si(s)": [2.06], "O4–Si(s)": [1.62], "O4–Co(s)": [2.0]}, "own_bonds_Å": {"O1–H2": 0.98, "O1–H3": 0.96}, "bader_charge_e": -1.36, "bader_charges_e": {"O1": -1.19, "H2": 0.59, "H3": 0.61, "O4": -1.37}, "work_function_eV": {"clean": 5.15, "with_it": 4.57}, "d_band_centre_of_the_bonded_atoms_when_clean_eV": -1.26, "largest_move_of_a_slab_atom_Å": 0.18, "wavenumbers_cm-1": "488i 146i 89 176 198 321 367 609 707 1528 3577 3846", "structure_Å": "O1 0.00 0.00 2.06; H2 -0.02 0.93 2.36; H3 0.82 -0.38 2.40; O4 2.86 0.59 1.16; Si(s) 0.02 0.00 0.01; Co(s) 1.96 1.13 -0.55; Si(s) 3.99 -0.02 0.15"}}, "notes": ["Another path has a saddle in rev-vdW-DF2, at +0.47 eV from this top.", "In rev-vdW-DF2, r²SCAN+rVV10, optB88-vdW, RPBE the top lies below the reactants or the products, so the barrier is only the rise to the higher of those."], "notes_on_the_results": {"doubts": ["The minimum just after the top lies 0.23 eV below the products apart, so the way back from there is that much higher."]}, "run_times": ["a search for a fragment's poses with the learned potential PET-MAD (111 atoms): 383 s on 16 vCPUs (AMD EPYC).", "a search for a step's saddles with the learned potential PET-MAD (112 atoms): 2,701 s on 16 vCPUs (AMD EPYC).", "rev-vdW-DF2 search for a saddle and its ends in our DFT code, with the learned potential PET-MAD choosing the steps (112 atoms): 866 s on 16 vCPUs (AMD EPYC).", "rev-vdW-DF2 relaxation of a slab in our DFT code (108 atoms): 32 s on 16 vCPUs (AMD EPYC).", "rev-vdW-DF2 single point on a slab in our DFT code, with a search for lower electronic states, 3 runs (108 to 112 atoms): 19 to 421 s each on 16 vCPUs (AMD EPYC).", "r²SCAN+rVV10 single point on a slab in our DFT code, with a search for lower electronic states, 2 runs (108 to 112 atoms): 115 to 180 s each on 16 vCPUs (AMD EPYC).", "optB88-vdW single point on a slab in our DFT code, with a search for lower electronic states, 2 runs (108 to 112 atoms): 45 to 57 s each on 16 vCPUs (AMD EPYC).", "RPBE single point on a slab in our DFT code, with a search for lower electronic states, 2 runs (108 to 112 atoms): 34 to 38 s each on 16 vCPUs (AMD EPYC).", "searches for saddles and their ends with a learned potential, and not DFT (112 atoms): 45 s on one shared H100.", "rev-vdW-DF2 force constants of an adsorbate by finite differences in our DFT code (112 atoms): 422 s on 16 vCPUs (AMD EPYC)."]}